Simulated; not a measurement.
{"formula": "ZnCo2F6", "space_group": "P-31m", "property": "lattice thermal conductivity", "of": {"temperature_K": 600}, "method": {"name": "the phonons' Boltzmann equation with three-phonon, four-phonon and isotope scattering but none by spins, and wave-like tunnelling between branches, on forces from r²SCAN+U", "program": "The DFT code, phono3py 4.13 and FourPhonon 1.3, with our own scripts for the force constants", "known_error": "In our tests near 300 K, some in PBEsol, crystals that were too anharmonic for this method or had imaginary modes came out at 0.3 to 4 times the measured value."}, "notes": ["The crystal is taken as perfectly ordered, and any mixing of its elements on one kind of site, as in a solid solution, would usually lower the conductivity, and greatly if their masses differ widely.", "The forces are those of the antiferromagnetic state that was calculated, at 0 K. Heat that the spins carry is left out, and so is their scattering of phonons. That scattering would lower the lattice's part, above all where the spins are disordered. In our test at 300 K, MnF₂, MnO and MnTe, and NiO and Fe₂O₃ with a U, came out at 0.7 to 1.4 times their measured conductivities, but Cr₂O₃ at 3.4 times.", "Wavevectors q are in the reciprocal axes of the conventional cell.", "The remaining notes are on the crystal's structure and ground state.", "In our tests on five chlorides and bromides, the gap in r²SCAN with a U was up to 1.5 eV too narrow. We have tested no fluoride, whose gap may be several eV too narrow.", "r²SCAN+U can choose the wrong magnetic order, or give one to a crystal that really has none."], "caution": "Some of these results are doubtful; see the notes after them.", "values": {"conductivity_W_per_m_K": null}, "structure": {"cell": {"a": 5.189, "c": 4.392}, "sites": [["Zn", "1a", 0, 0, 0], ["Co", "2d", "1/3", "2/3", 0.5], ["F", "6k", 0.3304, 0, 0.2562]], "relaxed_in": "r²SCAN+U (U = 2.3 eV on Co)", "starting_structure": "a calculated one from the Alexandria database"}, "ground_state": {"method": "r²SCAN+U", "program": "dft", "energy_above_hull_meV_per_atom": 34, "magnetic_order": "antiferromagnetic"}, "notes_on_the_results": {"notes": ["The conductivity isn't settled, since in displacements as large as thermal motion's at 600 K the cubic forces are 30.7% of the harmonic ones, and we trust force constants of the lattice at rest only up to 30%. Its phonons' widths are on average 6.2% of their frequencies. The fitted force constants give no imaginary phonon.", "The solution itself came to 3.11 W/(m K), as a mean over directions. That and the figures below may be far off, and count as no values. In our tests, crystals that were too anharmonic mostly came out at 0.4 to 0.9 times their measured conductivities, but CuI at 4 times. The force constants were fitted to the forces in 52 randomly displaced supercells, with Born charges found by perturbation theory with PBEsol+U, on the crystal as relaxed in that, with a U of 3.32 eV on Co.", "By direction, the solution came to 3.17 W/(m K) in the plane of a and b, and 2.99 along c.", "The heat capacity is 3.50 MJ/(m³ K). In displacements as large as classical thermal motion's, the cubic forces are 31% of the harmonic ones. The strongest bonds set that figure, which says little of a loosely held atom. Over all the modes, most of which carry little heat, the phonons' widths are on average 6.2% of their frequencies. Four-phonon collisions make 13% of the scattering of those that carry the heat.", "Half of the heat is carried by phonons below 76 cm⁻¹, and nine tenths below 212, in a spectrum that reaches 508. Half is carried by free paths of over 7.7 nm, in modes that hold 1.5% of the heat capacity. Half is carried by phonons that are faster than 2.8 km/s, and half by those that live longer than 2.4 ps. These medians follow whichever modes still carry the heat, so more scattering can raise them.", "By frequency, in steps of 50 cm⁻¹ from zero, the shares of the heat are 31, 35, 16, 8, 4, 2 and 3%, with 3% above 350. By branch, counted from the lowest at each wavevector, the first 6 carry 30, 20, 19, 8, 3 and 3%, and the other 21 together 17%.", "These are the 8 modes with the largest shares of the heat on this mesh of 1,331 wavevectors, each with its number of equivalent wavevectors, its frequency, speed and lifetime, and their joint share: branch 3 at q = (1/11, 0, 0), ×6, 40 cm⁻¹, 5.9 km/s, 11 ps, 4.8%; branch 1 at q = (1/11, 0, 1/11), ×12, 23 cm⁻¹, 2.4 km/s, 30 ps, 3.8%; branch 3 at q = (1/11, 0, 1/11), ×12, 57 cm⁻¹, 5.7 km/s, 4.3 ps, 3.1%; branch 1 at q = (1/11, 0, 0), ×6, 19 cm⁻¹, 2.8 km/s, 30 ps, 2.9%; branch 2 at q = (1/11, 0, 1/11), ×12, 30 cm⁻¹, 3.2 km/s, 10 ps, 2.3%; branch 3 at q = (0, 0, 1/11), ×2, 34 cm⁻¹, 4.8 km/s, 20 ps, 2.2%; branch 2 at q = (1/11, 0, 0), ×6, 23 cm⁻¹, 3.3 km/s, 15 ps, 2.0%; branch 1 at q = (1/11, 0, 2/11), ×12, 40 cm⁻¹, 3.1 km/s, 8.5 ps, 1.5%. The modes nearest Γ also stand for the longer waves that the mesh misses, so their shares, and those of the lowest frequencies, depend on the mesh.", "It would be 13% higher without four-phonon scattering, the same with one isotope of each element, and 1% higher by relaxation times. Tunnelling between modes gives 19% of it, or 0.60 W/(m K), which is left out of the shares of the heat above. Our own correction for the longest sound waves, which phono3py's mesh samples poorly, gives 8% of the conductivity. In grains of 100 nm, whose walls scatter every phonon, it is 2.73 W/(m K), or 88% as much. That includes 0.61 W/(m K) of tunnelling, which was calculated again with the walls' scattering added to the modes' widths. Of the heat in those grains, tunnelling aside, half is carried below 82 cm⁻¹ and nine tenths below 229, and the lowest three branches carry 64%. With tunnelling, the conductivity within such a grain is 2.78 W/(m K) along a, 2.78 along b and 2.62 along c. Tunnelling isn't calculated again for the mean values without four-phonon scattering and with one isotope of each element, but is held at 0.60 W/(m K).", "By the fitted force constants, the lowest optical mode at Γ is 91 cm⁻¹, moving the atoms mostly along c, with 82% of its kinetic energy on Co and 18% on F; and the lowest mode of the waves that double the cell, at L, is 73 cm⁻¹, with 48% of its kinetic energy on Co, 32% on Zn and 20% on F. A mode can be low because its atoms are heavy, so these shares needn't show which atom is held most loosely.", "At 600 K its phonons are strongly damped. Heat then also shifts their frequencies, which is left out, and can change the value by a third or more.", "A separate calculation of its harmonic spectrum, by frozen waves, found no imaginary mode at its own wavevectors."]}, "run_times": {"this_property": ["Drawing of randomly displaced supercells: 1 s on 4 vCPUs (AMD EPYC).", "r²SCAN+U single point, 56 runs (spin-polarised): from 17 s (54 atoms, 6 k-points) to 84 s (90 atoms, 2×2×2 k-mesh) on 16 vCPUs, summing to 36 min.", "PBEsol+U single point, 5 runs (18 atoms, spin-polarised): from 6 s (48 k-points, light settings) to 16 s (245 k-points) on 4 vCPUs (AMD EPYC), summing to 49 s.", "PBEsol+U search for the lowest filling of the orbitals, 2 runs (18 atoms, 18 k-points, spin-polarised, light settings): 6 to 21 s each on 4 vCPUs (AMD EPYC).", "PBEsol+U relaxation (18 atoms, 48 k-points, spin-polarised, 5 steps): 14 s on 4 vCPUs (AMD EPYC).", "PBEsol+U single point with band energies (18 atoms, 245 k-points, bands at 51 k-points, spin-polarised): 7 s on 16 vCPUs (AMD EPYC).", "PBEsol+U single point with band energies (18 atoms, 245 k-points, bands at 3 k-points, spin-polarised): 15 s on 4 vCPUs (AMD EPYC).", "PBEsol+U DFPT permittivity and Born charges with their ground state (18 atoms, 48 k-points, spin-polarised): 93 s on 16 vCPUs (AMD EPYC).", "phono3py and FourPhonon, phonon Boltzmann transport with three-phonon scattering and randomly sampled four-phonon processes, after a fit of force constants to given forces (9 atoms, 1,331 three-phonon q-points): 5.2 min on 16 vCPUs (AMD EPYC).", "Together these used 12 vCPU-hours."]}}